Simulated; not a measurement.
{"formula": "Ti2ZnAl3", "space_group": "Cmmm", "property": "relaxed structure and formation energy", "method": {"name": "r²SCAN", "program": "dft", "known_error": "On alloys and other crystals with few anions or none in our tests, it missed measured formation enthalpies by 0.05 eV per atom and volumes by 1.5% on average. Its competing phases and elements may have used any of our builds. Put on one zero, their energies agreed within 0.13 meV per atom in nine of ten, but about one magnetic run in fifty ended in another state."}, "notes": ["A learned potential took the relaxation's first steps, and DFT finished it. No distortion of lower symmetry was looked for, except any that an order of spins or orbitals brings, so the crystal may be unstable against one.", "The hull is built from a list of measured and predicted phases of these elements, in the same method. Most of those were relaxed by a learned potential and then loosely by DFT, which in a few left the potential's cell as it was.", "In our tests the cohesive energies of 22 transition metals missed by 0.4 eV per atom on average, and a compound carries its elements' errors in proportion.", "The states at the Fermi level are averaged over about 0.1 eV.", "A label such as Al1 counts that element's sites, in the structure's order.", "The formation energy is relative to ω-Ti (lower in r²SCAN than its usual form), hcp Zn and fcc Al."], "structure": {"cell": {"a": 3.898, "b": 12.113, "c": 3.931}, "sites": [["Ti", "4i", 0, 0.3408, 0], ["Zn", "2a", 0, 0, 0], ["Al", "2c", 0.5, 0, 0.5], ["Al", "4j", 0, 0.171, 0.5]], "relaxed_in": "r²SCAN", "before_relaxation": {"source": "a calculated one, made by putting other elements into a structure from the Materials Project or the Crystallography Open Database and relaxing it with the learned potential PET-OMat", "space_group": "Cmmm", "cell": {"a": 3.889, "b": 12.207, "c": 3.963}, "sites": [["Ti", "4i", 0, 0.3407, 0], ["Zn", "2a", 0, 0, 0], ["Al", "2c", 0.5, 0, 0.5], ["Al", "4j", 0, 0.172, 0.5]]}}, "values": {"formation_energy_eV_per_atom": -0.432, "energy_above_hull_meV_per_atom": 0, "cohesive_energy_eV_per_atom": 4.03, "band_gap_eV": 0.0, "states_at_fermi_level_per_eV_per_atom": 0.48, "unenhanced_sommerfeld_coefficient_mJ_per_K2_per_mol_of_atoms": 1.12, "density_g_per_cm3": 4.33, "volume_Å3_per_atom": 15.47, "magnetic_order": "none", "dimensions_of_bonding": 3, "is_polar": false, "nearest_neighbours_Å": {"Al–Al": 2.73, "Ti–Zn": 2.74, "Ti–Al": 2.75}, "neighbours": {"Ti": "2 Zn at 2.74 Å, 8 Al (2 at 2.75, 4 at 2.77 and 2 at 2.84 Å) and 2 Ti at 2.94 Å [cuboctahedron]", "Zn": "4 Ti at 2.74 Å and 8 Al (4 at 2.77 and 4 at 2.86 Å) [cuboctahedron]", "Al1": "4 Ti at 2.75 Å, 4 Zn at 2.77 Å and 4 Al at 2.84 Å [cuboctahedron]", "Al2": "4 Al (2 at 2.73 and 2 at 2.84 Å), 6 Ti (4 at 2.77 and 2 at 2.84 Å) and 2 Zn at 2.86 Å [cuboctahedron]"}, "shortest_distances_of_other_pairs_Å": {"Zn–Zn": 3.9}, "lowest_mixture_of_other_formulas": [{"formula": "Ti2Zn3Al3", "space_group": "Pmmm", "share_of_atoms": 0.444, "formation_energy_eV_per_atom": -0.397, "structure_is_from": "OQMD"}, {"formula": "TiAl2", "space_group": "I4_1/amd", "share_of_atoms": 0.333, "formation_energy_eV_per_atom": -0.471, "structure_is_from": "the Materials Project"}, {"formula": "TiAl", "space_group": "P4/mmm", "share_of_atoms": 0.222, "formation_energy_eV_per_atom": -0.444, "structure_is_from": "the Materials Project"}], "energy_above_that_mixture_meV_per_atom": 0}, "notes_on_the_results": {"notes": ["No lower state came from starting with parallel or opposed spins."]}, "run_times": {"relaxation_and_ground_state": ["r²SCAN single point, 12 runs: from 6 s (6 atoms, 324 k-points, light settings) to 17 s (12 atoms, 200 k-points, spin-polarised, light settings) on 4 vCPUs (AMD EPYC), summing to 2.0 min.", "r²SCAN single point (12 atoms, 200 k-points, spin-polarised, light settings): 9 s on 16 vCPUs (AMD EPYC).", "r²SCAN relaxation (6 atoms, 400 k-points, 5 steps): 13 s on 4 vCPUs (AMD EPYC).", "r²SCAN single point with band energies (6 atoms, 480 k-points, bands at 369 k-points): 7 s on 16 vCPUs (Intel Xeon).", "Together these used 13 vCPU-minutes."]}}